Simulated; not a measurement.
{"step": "SiH3SiH2* → SiH3* + SiH2*", "face": "MnP-type RhSi(011)", "about": "Part of a network of reactions for the thermal atomic layer deposition of RhSi on itself. The slab was cut from the crystal at rev-vdW-DF2's lattice (a = 5.570, b = 3.107, c = 6.393 Å), and is 7.0 Å thick, with its lowest 50% of atoms held and Si outermost. In rev-vdW-DF2 it had the lowest surface energy of 38 endings of 9 low-index faces that aren't polar, each in its smallest cell, at chemical potentials midway between those of the film's equilibria with its two neighbouring solids. In rev-vdW-DF2's tests of this slab with Cl, CO and an adatom, a finer k-mesh than the energies' moved an energy of adsorption by up to 0.02 eV (1.2%), and more held layers by 0.05 eV (3.8%), where the percentages are of those energies' mean size. The film is taken to be this form of the crystal, though it may grow in another, or be amorphous.", "method": "Plane-wave PAW DFT in our DFT code. rev-vdW-DF2 made the structures and vibrations, from starts that learned potentials proposed, and r²SCAN+rVV10, optB88-vdW and RPBE are single points on those structures. optB88-vdW is close kin to rev-vdW-DF2, so their agreement shows little, and RPBE has no dispersion, so it binds large fragments too weakly. A star marks what is adsorbed. Each fragment is alone in its cell on a clean face, where a film that grows is crowded and rough. Energies are electronic, with no zero-point energy unless they say so. The slab is Rh48Si48, with its lowest 48 atoms held, in a cell of 1.58 nm² by 22.5 Å, with a dipole correction. Its k-mesh is 2×2 shifted for structures and 2×2 shifted for energies, which are extrapolated from a Gaussian smearing of 0.2 eV. Each energy had a search for lower electronic states. rev-vdW-DF2's also tested for a magnet, and the other methods have spin only where it found one. Wavenumbers are with the slab held still, so by the reduced mass the stretch of a bond to one of its atoms is too low, by up to about half where that atom is much the lighter. Reactants and products are each at their lowest found, and apart, from runs that aren't among those timed here. Atoms count as bonded within 1.22 times the sum of their covalent radii plus 0.1 Å, and hollows of different stacking aren't told apart.", "search": "The learned potential PET-MAD began 18 scans and 40 guesses with the bonds half made, and refined the lowest, which it also tried at 24 other places. Another learned potential climbed from 32 copies of the lowest tops. DFT tried 4 of the lowest paths, and a lower one may exist. Moves between sites and conformers are taken to be faster than the step. One calculator jumped between all these structures, which is the likely cause of any warning on its trajectory's energy.", "known_errors": ["Against 15 barriers of small molecules on Ru, Rh, Ir and NiAl, derived from measurements (three are those of functionals that match molecular beams, one of them RPBE), the mean absolute error was 0.41 eV (46% of the mean size) in rev-vdW-DF2, 0.50 (55%) in r²SCAN+rVV10, 0.35 (39%) in optB88-vdW and 0.16 (18%) in RPBE. On average rev-vdW-DF2 put the 7 from the gas 0.56 eV (77%) too low, the 5 splittings on the surface 0.29 eV (31%) too low and the 3 recombinations 0.28 eV (22%) too high. In rev-vdW-DF2, 29 differences between them of over 0.2 eV (0.87 on average) were 58% off, and 86% had the right sign. So rev-vdW-DF2 missed our pass mark (0.2 eV and 25%, with differences under 50% off and 85% right in sign). RPBE met it. Trends between faces are barely tested. No measured case had a halogen, a precursor or a large ligand, or was on Mo or a silicide.", "A random 162 steps were searched again on PET-MAD alone, about three times as hard and from another seed. In rev-vdW-DF2 its top was over 0.1 eV lower (about 14% of a typical barrier) in 24, and that much higher in 11. Only 10 of the lower ones were converged saddles that lead to the products, and those were at most 0.5 eV lower.", "As a test of the program alone, VASP made r²SCAN+rVV10 single points on the same structures for 1099 steps of smaller fragments without spin. Its barriers differed from our DFT code's by a mean 0.004 eV (0.6% of their mean size), and by at most 0.03."], "outcome": "The top is a saddle that was converged on DFT's forces, with a negative curvature along its mode. DFT relaxations from its two sides gave the structures before and after it. Those could stop at 0.05 eV/Å, so either may be a shelf and no true minimum. The saddle's mode hardly changes the reacting Si–Si distance, so it's mainly another motion, such as a turn, a slide or an approach to the slab.", "top_above_the_reactants_eV": {"rev-vdW-DF2": 0.46, "r²SCAN+rVV10": 0.53, "optB88-vdW": 0.46, "RPBE": 0.45, "range": "0.08 eV, 17% of their mean size (0.07 eV without RPBE)"}, "rates": {"about": "By transition-state theory, at kT/h over the highest in free energy of the top and the two sides, with no tunnelling, diffusion or count of equivalent paths. Where two fragments meet, a constant is per site, and is to be multiplied by both coverages. The adsorbate's atoms vibrate harmonically on a rigid slab, with imaginary modes and those under 50 cm⁻¹ raised to that, which understates the entropy of what is loosely bound.", "°C": [200, 300, 400], "forward": {"rev-vdW-DF2_zero_point_change_to_the_top_eV": -0.04, "rev-vdW-DF2_prefactor_over_the_top_at_300_°C_per_s": "4.6e+12", "log10_rate_constant_per_s": {"rev-vdW-DF2": [8.2, 9.0, 9.6], "r²SCAN+rVV10": [7.5, 8.4, 9.1], "optB88-vdW": [8.1, 9.0, 9.5], "RPBE": [8.3, 9.1, 9.6], "range": [0.8, 0.7, 0.5], "range_without_RPBE": [0.7, 0.6, 0.5]}}, "backward": {"rev-vdW-DF2_zero_point_change_to_the_top_eV": -0.02, "rev-vdW-DF2_prefactor_over_the_top_at_300_°C_per_s": "2.8e+12", "log10_rate_constant_per_s": {"rev-vdW-DF2": [2.0, 3.8, 5.1], "r²SCAN+rVV10": [1.5, 3.4, 4.8], "optB88-vdW": [2.4, 4.1, 5.4], "RPBE": [3.7, 5.2, 6.3], "range": [2.2, 1.8, 1.5], "range_without_RPBE": [0.9, 0.7, 0.6]}}}, "in_rev-vdW-DF2": {"apart": {"SiH3SiH2*": "Si to 2 Rh; Si to 1 Rh and 1 Si; H to 1 Si", "SiH2*": "Si to 2 Rh", "SiH3*": "Si to 2 Rh; H to 1 Rh"}, "along_the_path": {"before": {"eV_against_the_top_on_the_structures_mesh": 0.0, "parting_Si1–Si4_Å": 2.88, "bonded": "Si to 2 Rh; Si to 1 Rh and 1 Si; H to 1 Si"}, "top": {"eV_against_the_top_on_the_structures_mesh": 0.0, "parting_Si1–Si4_Å": 2.93, "bonded": "Si to 2 Rh and 1 Si; Si to 1 Rh and 1 Si; H to 1 Si"}, "after": {"eV_against_the_top_on_the_structures_mesh": -0.96, "parting_Si1–Si4_Å": 4.14, "bonded": "Si to 2 Rh; Si to 2 Rh and 1 Si; H to 1 Rh"}}, "at_the_top": {"bonds_to_the_slab_Å": {"Si1–Rh(s)": [2.34, 2.56], "Si1–Si(s)": [2.86], "Si4–Rh(s)": [2.33], "Si4–Si(s)": [2.56], "H6–Si(s)": [1.72]}, "own_bonds_Å": {"Si1–H2": 1.51, "Si1–H3": 1.54, "Si1–Si4": 2.93, "Si4–H5": 1.49, "Si4–H6": 1.66, "Si4–H7": 1.5}, "bader_charge_e": 0.27, "bader_charges_e": {"Si1": 1.52, "H2": -0.63, "H3": -0.65, "Si4": 1.99, "H5": -0.63, "H6": -0.7, "H7": -0.63}, "work_function_eV": {"clean": 4.84, "with_it": 4.65}, "d_band_centre_of_the_bonded_atoms_when_clean_eV": -2.06, "largest_move_of_a_slab_atom_Å": 0.62, "wavenumbers_cm-1": "60 79 150 208 308 311 352 414 477 503 551 569 769 890 952 1251 1419 1796 2029 2122 2144", "structure_Å": "Si1 0.00 0.00 1.30; H2 0.62 -0.02 2.68; H3 -1.45 0.36 1.67; Si4 -0.75 -2.75 1.95; H5 -2.15 -2.60 2.47; H6 -0.80 -4.40 1.82; H7 0.22 -2.74 3.09; Si(s) -0.78 -0.03 -1.45; Rh(s) -0.09 -2.08 -0.18; Rh(s) 1.45 0.33 -0.51; Si(s) -0.35 -4.54 0.17"}}, "doubts": ["Some of these results are doubtful; see the notes after them."], "notes_on_the_results": {"doubts": ["On a rigid slab the saddle has no imaginary mode, so its lowest one is left out of the rates."]}, "run_times": ["a search for a fragment's poses with the learned potential PET-MAD (103 atoms): 246 s on 16 vCPUs (AMD EPYC).", "a search for a step's saddles with the learned potential PET-MAD (103 atoms): 2,304 s on 16 vCPUs (Intel Xeon).", "rev-vdW-DF2 search for a saddle and its ends in our DFT code, with the learned potential PET-MAD choosing the steps, 2 runs (103 atoms): 663 to 1,271 s each on 16 vCPUs (AMD EPYC).", "rev-vdW-DF2 relaxation of a slab in our DFT code (96 atoms): 34 s on 16 vCPUs (AMD EPYC).", "rev-vdW-DF2 single point on a slab in our DFT code, with a search for lower electronic states, 3 runs (96 to 103 atoms): 20 to 321 s each on 16 vCPUs (AMD EPYC).", "r²SCAN+rVV10 single point on a slab in our DFT code, with a search for lower electronic states, 2 runs (96 to 103 atoms): 98 to 109 s each on 16 vCPUs (AMD EPYC).", "optB88-vdW single point on a slab in our DFT code, with a search for lower electronic states, 2 runs (96 to 103 atoms): 34 to 86 s each on 16 vCPUs (AMD EPYC, Intel Xeon).", "RPBE single point on a slab in our DFT code, with a search for lower electronic states, 2 runs (96 to 103 atoms): 19 to 20 s each on 16 vCPUs (AMD EPYC).", "searches for saddles and their ends with a learned potential, and not DFT (103 atoms): 29 s on one shared H100.", "rev-vdW-DF2 force constants of an adsorbate by finite differences in our DFT code, 2 runs (103 atoms): 297 to 606 s each on 16 vCPUs (AMD EPYC, Intel Xeon)."]}